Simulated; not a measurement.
{"material": "amorphous SiO₂/largely crystalline HfO₂ with an oxide layer of 75% Sn and 25% Tm", "family": "dipole layers between amorphous silica and largely crystalline hafnia", "design": {"dopant": "Sn", "codopant": "Tm", "share": 25}, "added_cations_1e14_per_cm2": {"Sn": 5.44, "Tm": 1.81}, "method": "Learned potentials made this structure. NEP89 quenched the two films, and PET-MAD relaxed them, and then, with every mass set to 25 u, melted the middle of the stack at 5000 K, held it at 3200 K for 4.5 ps, cooled it to 1400 K in 9 ps and then to 100 K, and relaxed it. r²SCAN in our DFT code at 500 eV (PAW, Γ point, dipole correction) then relaxed it for up to 12 steps, towards 0.12 eV/Å. Atoms tagged 0 stayed where the potentials put them, and those tagged 2 moved as one body. The undoped stacks' and crystalline oxides' values were calculated beforehand in our DFT code, with the same PAW files. A threshold shift is the vacuum step of a blank, which is the same stack with a layer of HfO₂, less this stack's. The learned potential is poor for open 4f shells, so it melted Lu in place of Tm, and only the DFT relaxation tells the two apart. There Tm is trivalent, with its 4f electrons held in the core, so their levels are left out of the gap.", "check_against_measurements": "This method missed its check: for six elements, differences between mean shifts were 0.32 V off, where 0.25 was allowed and predicting no change gives 0.44. That supports a large change's direction, and not its size. The other quantities are unchecked. No measured shift was compared for Sn. No measured shift was compared for Tm.", "limits": "There is no silicon channel, gate metal or fixed charge, and the layer was put at the interface by hand. The potentials have no explicit long-range electrostatics. PET-MAD's energies favour large dipoles more than r²SCAN's do, so it probably exaggerates differences between layers. The slab's free faces can set its gap. The melt's height is fixed by an assumed volume for each oxide, which the added thickness mostly repeats.", "note": "This is one small glass. Its step scatters from glass to glass by 0.6 to 1.2 V, depending on the layer, so only the mean of many is a prediction. A state's shares are as our DFT code divides it among the atoms, and another division would give other shares.", "caution": "Some of these results are doubtful; see the notes after them.", "zero_of_the_shifts": "The blank only adds HfO₂ to HfO₂, which should shift nothing, yet its vacuum step lies 0.26 ± 0.05 V from that of the stack with no layer, for an unknown cause. So the zero of these shifts is unsure by about that much, and those from the blank were mostly more negative than the measured ones. This layer's mean shift is negative from the blank and positive from the stack with no layer, so the calculation doesn't show which way it moves a threshold.", "threshold_shift_of_all_cells_V": {"mean": -0.07, "standard_error": 0.075, "cells": 117, "mean_from_the_stack_with_no_layer": 0.19}, "r2SCAN": {"vacuum_step_hafnia_less_silica_eV": -0.246, "slab_gap_eV": 2.296, "highest_filled_state_shares": {"O": 0.95, "Si": 0.0, "Hf": 0.05, "Sn": 0.0, "Tm": 0.0}, "lowest_empty_state_shares": {"O": 0.57, "Si": 0.04, "Hf": 0.03, "Sn": 0.34, "Tm": 0.01}, "threshold_shift_V": -0.752, "largest_force_left_eV_per_angstrom": 0.085, "dopants": {"Sn": {"effective_coordination_number": 5.03, "oxygen_bond_angstrom": 2.021, "share_of_its_oxygens_on_Si": 0.21, "share_of_its_oxygens_on_Hf": 0.76}, "Tm": {"effective_coordination_number": 4.13, "oxygen_bond_angstrom": 2.106, "share_of_its_oxygens_on_Si": 0.67, "share_of_its_oxygens_on_Hf": 0.22}}, "Si_O_Si_bridges": 43, "oxygens_on_one_Si": 10, "O_O_bonds": 0}, "structure_from_the_learned_potentials": {"cell_angstrom": [10.5, 10.5, 29.0], "elements": "O O Si Si Si Si O Si O O O Si O O O O O O O O Si Si Si Si O O O O O O O Si O O O O O O Si O Si O O O Si Si Si Si O O Si Si Si O O O Si O O O O O O Si Si Si O O O O O O Hf O O O Hf O Hf O O Hf Hf O Hf O O O O Hf O Hf Hf O O O O O O O O O O O O O O O O Hf O O Hf Hf O Hf O O O O Hf Hf Hf O Hf Hf Hf Hf O O O O O O Hf O O O O Hf Hf O O Hf O O O Sn Sn O O Sn O Sn O O O O O Sn Tm O Tm O O O Sn", "tags": "01000011111001110101001001000010001001101101101111101111101100010011000011211122222122212221112211222121211111121222211212121221121122211211212111111111111111111111111", "positions_angstrom": [[1.488, 1.186, 6.808], [3.437, 1.376, 9.759], [5.208, 3.607, 6.152], [2.001, 6.512, 8.373], [0.108, 1.765, 7.503], [2.524, 10.424, 6.582], [7.767, 1.997, 9.829], [7.723, 1.051, 11.161], [6.604, 1.475, 12.247], [9.345, 0.903, 11.526], [6.126, 9.227, 15.866], [10.142, 4.735, 7.803], [2.964, 9.984, 8.101], [9.137, 8.275, 10.322], [4.753, 9.692, 10.098], [5.753, 9.024, 12.606], [0.076, 7.246, 5.009], [8.72, 8.99, 13.753], [6.92, 10.474, 6.021], [6.501, 6.996, 14.578], [5.449, 0.636, 6.355], [6.545, 5.991, 6.294], [4.401, 4.805, 11.618], [3.738, 6.014, 6.017], [5.057, 3.62, 7.769], [6.792, 4.25, 9.966], [7.717, 6.801, 5.538], [5.443, 2.107, 5.675], [2.614, 6.814, 5.185], [1.752, 9.341, 5.65], [2.053, 7.308, 9.766], [5.653, 4.68, 8.832], [9.348, 0.839, 6.993], [1.266, 7.563, 7.377], [6.476, 7.867, 10.219], [9.539, 5.99, 6.982], [3.376, 6.123, 7.602], [3.82, 7.84, 11.491], [8.246, 3.559, 9.941], [9.103, 8.836, 6.124], [5.265, 8.562, 11.123], [0.112, 1.711, 9.15], [10.342, 3.314, 7.022], [0.546, 8.939, 18.698], [5.065, 1.885, 12.744], [9.23, 7.217, 5.938], [2.674, 0.914, 11.127], [6.178, 5.456, 14.036], [4.536, 5.106, 9.984], [8.956, 4.405, 8.802], [10.372, 1.963, 10.764], [4.172, 0.146, 8.98], [2.312, 8.272, 11.03], [5.444, 5.676, 12.582], [7.664, 4.803, 13.802], [1.156, 7.889, 12.164], [9.112, 5.477, 14.02], [7.96, 9.428, 8.218], [1.354, 1.833, 11.425], [7.314, 10.096, 10.686], [6.523, 4.466, 5.726], [3.907, 4.44, 5.589], [3.986, 0.092, 5.835], [7.724, 8.872, 9.736], [1.427, 7.761, 5.76], [8.323, 10.082, 6.791], [4.781, 3.267, 11.954], [2.897, 5.094, 12.099], [5.176, 6.732, 5.827], [1.083, 5.178, 8.413], [6.45, 5.825, 7.945], [5.37, 0.556, 7.974], [7.505, 1.576, 19.895], [9.454, 9.536, 16.424], [7.561, 4.223, 22.169], [2.476, 3.845, 16.54], [5.823, 9.301, 17.978], [9.439, 5.628, 20.07], [7.562, 8.004, 23.548], [0.567, 6.757, 21.967], [4.062, 4.229, 22.179], [5.812, 5.339, 22.452], [4.06, 8.007, 23.554], [1.482, 5.967, 15.294], [5.812, 0.095, 22.461], [0.562, 4.228, 22.178], [9.311, 1.458, 23.941], [4.22, 5.456, 18.396], [2.311, 1.463, 23.948], [4.061, 2.759, 23.572], [5.812, 1.46, 23.938], [0.633, 7.154, 19.825], [7.54, 6.924, 19.77], [2.361, 0.317, 20.332], [2.312, 9.155, 23.985], [2.312, 3.907, 23.991], [0.663, 1.973, 15.391], [2.483, 2.828, 20.003], [9.308, 3.903, 23.99], [0.564, 9.482, 22.168], [4.054, 1.51, 21.985], [4.335, 0.12, 18.326], [2.31, 6.712, 23.932], [9.158, 8.085, 19.969], [7.56, 1.505, 21.983], [0.571, 3.55, 18.523], [1.44, 6.34, 18.042], [9.252, 2.78, 20.098], [5.792, 8.081, 19.601], [8.151, 8.249, 15.631], [7.697, 8.094, 17.747], [4.05, 6.758, 21.968], [2.503, 9.641, 18.614], [0.564, 8.005, 23.553], [5.814, 9.151, 23.98], [2.312, 0.101, 22.466], [7.562, 9.478, 22.162], [5.8, 0.373, 20.427], [9.424, 4.328, 16.648], [4.06, 9.482, 22.168], [0.536, 0.433, 16.54], [0.562, 2.758, 23.573], [2.472, 4.276, 18.632], [9.313, 6.708, 23.92], [0.562, 1.775, 19.711], [9.312, 5.339, 22.452], [2.311, 5.345, 22.457], [4.051, 6.907, 19.82], [9.282, 0.283, 20.342], [5.815, 3.905, 23.991], [5.767, 2.854, 20.32], [1.888, 9.318, 16.486], [5.81, 6.711, 23.919], [0.563, 1.51, 21.986], [7.562, 2.756, 23.569], [2.309, 5.587, 20.3], [1.782, 0.992, 18.01], [9.31, 9.148, 23.978], [5.8, 5.659, 20.396], [9.055, 4.156, 18.593], [9.313, 0.095, 22.461], [9.852, 1.025, 18.053], [7.56, 6.752, 21.964], [4.17, 1.58, 19.866], [4.938, 1.895, 14.332], [3.387, 7.627, 14.688], [5.306, 4.701, 15.133], [9.116, 9.621, 18.597], [5.834, 4.23, 18.874], [7.38, 5.48, 18.39], [3.808, 0.897, 12.278], [5.109, 8.418, 14.352], [9.541, 3.382, 10.989], [0.62, 3.924, 15.851], [10.388, 4.437, 14.001], [9.654, 6.286, 12.661], [2.464, 8.146, 20.086], [4.404, 2.929, 18.095], [2.118, 9.874, 10.898], [2.345, 7.337, 16.461], [1.423, 5.92, 13.198], [9.098, 6.587, 15.198], [4.347, 3.083, 15.918], [3.826, 8.058, 17.825], [7.31, 0.076, 18.417], [7.372, 2.953, 18.333], [9.583, 8.219, 12.225]]}, "structure_after_r2SCAN": {"cell_angstrom": [10.5, 10.5, 29.0], "elements": "O O Si Si Si Si O Si O O O Si O O O O O O O O Si Si Si Si O O O O O O O Si O O O O O O Si O Si O O O Si Si Si Si O O Si Si Si O O O Si O O O O O O Si Si Si O O O O O O Hf O O O Hf O Hf O O Hf Hf O Hf O O O O Hf O Hf Hf O O O O O O O O O O O O O O O O Hf O O Hf Hf O Hf O O O O Hf Hf Hf O Hf Hf Hf Hf O O O O O O Hf O O O O Hf Hf O O Hf O O O Sn Sn O O Sn O Sn O O O O O Sn Tm O Tm O O O Sn", "tags": "01000011111001110101001001000010001001101101101111101111101100010011000011211122222122212221112211222121211111121222211212121221121122211211212111111111111111111111111", "positions_angstrom": [[1.488, 1.186, 6.808], [3.452, 1.412, 9.708], [5.208, 3.607, 6.152], [2.001, 6.512, 8.373], [0.108, 1.765, 7.503], [2.524, 10.424, 6.582], [7.853, 1.9, 9.72], [7.842, 0.943, 11.05], [6.692, 1.363, 12.078], [9.443, 0.861, 11.462], [6.534, 9.059, 15.758], [10.142, 4.735, 7.803], [2.964, 9.984, 8.101], [9.14, 8.025, 10.145], [4.83, 9.748, 10.101], [5.835, 8.954, 12.538], [0.076, 7.246, 5.009], [8.83, 8.879, 13.533], [6.92, 10.474, 6.021], [6.798, 6.832, 14.387], [5.449, 0.636, 6.355], [6.545, 5.991, 6.294], [4.54, 4.684, 11.581], [3.738, 6.014, 6.017], [5.057, 3.62, 7.769], [6.792, 4.148, 9.917], [7.717, 6.801, 5.538], [5.443, 2.107, 5.675], [2.614, 6.814, 5.185], [1.752, 9.341, 5.65], [2.037, 7.304, 9.758], [5.653, 4.68, 8.832], [9.348, 0.839, 6.993], [1.266, 7.563, 7.377], [6.439, 7.82, 10.113], [9.539, 5.99, 6.982], [3.376, 6.123, 7.602], [3.835, 7.857, 11.404], [8.255, 3.484, 9.889], [9.103, 8.836, 6.124], [5.294, 8.546, 11.074], [0.171, 1.719, 9.134], [10.342, 3.314, 7.022], [1.044, 8.662, 18.331], [5.178, 1.708, 12.616], [9.23, 7.217, 5.938], [2.689, 0.939, 11.07], [6.47, 5.313, 13.82], [4.557, 5.075, 9.967], [8.953, 4.398, 8.792], [10.423, 1.97, 10.744], [4.172, 0.146, 8.98], [2.342, 8.328, 10.968], [5.639, 5.573, 12.426], [7.929, 4.641, 13.482], [1.22, 7.969, 12.119], [9.387, 5.28, 13.724], [7.96, 9.428, 8.218], [1.403, 1.877, 11.405], [7.499, 9.943, 10.693], [6.523, 4.466, 5.726], [3.907, 4.44, 5.589], [3.986, 0.092, 5.835], [7.749, 8.744, 9.67], [1.427, 7.761, 5.76], [8.323, 10.082, 6.791], [4.906, 3.148, 11.932], [3.045, 4.936, 12.05], [5.176, 6.732, 5.827], [1.083, 5.178, 8.413], [6.45, 5.825, 7.945], [5.37, 0.556, 7.974], [8.031, 1.36, 19.515], [9.94, 9.272, 16.08], [8.081, 3.914, 21.786], [2.888, 3.671, 16.196], [6.332, 9.239, 17.967], [9.932, 5.373, 19.688], [8.082, 7.695, 23.165], [1.086, 6.448, 21.584], [4.582, 3.92, 21.796], [6.332, 5.03, 22.07], [4.58, 7.698, 23.171], [1.752, 5.78, 15.086], [6.332, -0.214, 22.078], [1.082, 3.919, 21.796], [9.831, 1.149, 23.558], [4.702, 5.204, 18.014], [2.831, 1.154, 23.565], [4.581, 2.45, 23.189], [6.332, 1.151, 23.556], [1.112, 6.913, 19.513], [8.059, 6.67, 19.419], [2.866, 0.052, 19.955], [2.832, 8.846, 23.602], [2.832, 3.598, 23.609], [1.138, 1.775, 15.008], [2.931, 2.563, 19.663], [9.828, 3.594, 23.607], [1.084, 9.173, 21.786], [4.574, 1.201, 21.602], [4.745, -0.057, 17.93], [2.83, 6.404, 23.549], [9.68, 7.843, 19.657], [8.08, 1.196, 21.6], [1.038, 3.3, 18.15], [1.884, 6.06, 17.755], [9.728, 2.54, 19.724], [6.269, 7.794, 19.352], [8.492, 8.071, 15.423], [8.174, 7.906, 17.538], [4.57, 6.449, 21.585], [2.969, 9.387, 18.253], [1.084, 7.696, 23.17], [6.334, 8.842, 23.597], [2.832, -0.208, 22.083], [8.082, 9.169, 21.779], [6.299, -0.017, 19.925], [9.832, 4.084, 16.27], [4.58, 9.173, 21.786], [0.999, 0.216, 16.157], [1.081, 2.449, 23.19], [2.923, 4.035, 18.304], [9.833, 6.399, 23.538], [1.046, 1.517, 19.34], [9.832, 5.03, 22.07], [2.831, 5.036, 22.074], [4.527, 6.644, 19.464], [9.83, 0.036, 19.963], [6.335, 3.596, 23.608], [6.281, 2.537, 19.94], [2.352, 9.086, 16.124], [6.33, 6.402, 23.536], [1.083, 1.201, 21.603], [8.082, 2.447, 23.186], [2.832, 5.308, 19.947], [2.243, 0.747, 17.636], [9.83, 8.839, 23.595], [6.305, 5.359, 20.018], [9.533, 3.918, 18.218], [9.833, -0.214, 22.079], [10.338, 0.802, 17.671], [8.08, 6.442, 21.582], [4.614, 1.339, 19.51], [5.179, 1.524, 14.188], [3.761, 7.322, 14.459], [5.683, 4.463, 14.899], [9.651, 9.373, 18.248], [6.32, 3.989, 18.513], [7.873, 5.252, 18.014], [3.835, 0.834, 12.191], [5.42, 8.289, 14.329], [9.528, 3.343, 10.958], [1.037, 3.714, 15.486], [10.698, 4.297, 13.681], [9.859, 6.129, 12.357], [2.944, 7.885, 19.754], [4.805, 2.709, 17.841], [2.129, 9.914, 10.774], [2.742, 7.092, 16.212], [1.623, 5.938, 13.026], [9.402, 6.414, 14.879], [4.738, 2.836, 15.699], [4.256, 7.805, 17.525], [7.904, -0.069, 18.013], [7.838, 2.732, 17.952], [9.655, 8.06, 12.031]]}, "notes_on_the_results": {"known_limit": "Where our DFT code holds a lanthanide's 4f shell in the core, it uses pslibrary's PAW files with an added f projector. That projector was set by agreement with VASP, so a repeat in VASP isn't wholly independent. "}, "run_times": ["melt and quench of 2 cells with the learned potential PET-MAD, 64 runs (167 atoms): 2,134 to 5,450 s each on 4 vCPUs (AMD EPYC, Intel Xeon).", "r²SCAN relaxation in our DFT code, 127 runs (167 atoms): 148 to 1,973 s each on 16 vCPUs (AMD EPYC, Intel Xeon).", "HSE06 single point in our DFT code, 4 runs (167 atoms): 492 to 807 s each on 16 vCPUs (AMD EPYC)."]}